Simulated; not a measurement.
{"formula": "Mg2Ag9In", "space_group": "P4/mmm", "property": "Bader charges", "method": {"name": "r²SCAN, with Bader's analysis of the density", "program": "our DFT code", "known_error": "In our tests on over 100 crystals, our DFT code's and VASP's mean charges of an element differed by 0.01 e in the median, and by about 0.3 e at most, in perchlorates, where our DFT code's match a calculation with all the electrons."}, "notes": ["Sites are numbered by element in the order of the structure's list, and are given only where an element's atoms differ by 0.05 e or more.", "A Bader charge is not an oxidation state: in a salt it's usually smaller, and in an alloy it also counts how the atoms share the space.", "Our own script averages the atoms' charges, and gives any maximum of the density on a bond between two like atoms of a non-metal or metalloid to those atoms.", "Electrons between the atoms, as in an electride, count as an atom's unless the density has a maximum there."], "structure": {"cell": {"a": 4.143, "c": 12.422}, "sites": [["Mg", "2g", 0, 0, 0.336], ["Ag", "1c", 0.5, 0.5, 0], ["Ag", "2e", 0, 0.5, 0.5], ["Ag", "2h", 0.5, 0.5, 0.3361], ["Ag", "4i", 0, 0.5, 0.1716], ["In", "1a", 0, 0, 0]], "relaxed_in": "r²SCAN", "starting_structure": "a calculated one from the Alexandria database"}, "values": {"mean_charges_e": {"Mg": 1.57, "Ag": -0.4, "In": 0.42}, "charges_of_unlike_sites_e": {"Ag1": -0.16, "Ag2": -0.53, "Ag3": -0.5, "Ag4": -0.33}, "mean_basin_volumes_Å3": {"Mg": 6.2, "Ag": 20.3, "In": 18.4}}, "ground_state": {"method": "r²SCAN", "program": "our DFT code", "energy_above_hull_meV_per_atom": 5, "magnetic_order": "none"}, "run_times": {"this_property": ["Our DFT code, r²SCAN single point with Bader charges (12 atoms, 392 k-points): 34 s on 4 vCPUs (AMD EPYC)."]}}